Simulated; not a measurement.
{"film": "amorphous As₂Se₃", "guest": "Os", "method": "Plane-wave PAW DFT in our DFT code, at Γ, in fixed periodic cells with one added atom of the guest. Many starts were proposed by a learned potential, and r²SCAN found every structure here, with a cutoff of 330 eV, coarse grids and a held total spin. Energies are single points at those structures, with a free spin and the program's search for lower electronic states, in r²SCAN, r²SCAN+rVV10 and PBEsol at 570 eV, and in HSE06 and DD-PBE0 at 510 eV. (The cutoffs are smooth, and the program's warnings quote their upper ends, 10% higher.) Another method may prefer another site, spin or path than r²SCAN's. DD-PBE0 is PBE0 with 1/ε∞ of exact exchange, here 0.13. A full shell with a wide gap was tested for a magnetic state only in r²SCAN. There is no spin–orbit coupling, and no thermal or zero-point term. A cell's highest filled and lowest empty Kohn–Sham levels are given where they lie at the guest, shifted for its images, which can put them outside the gap.", "cells": "The film is modelled by 6 periodic cells, with no surface, which were chosen from 10 for a low energy and a wide gap. First a learned NEP potential quenched them from the melt at a median rate of about 0.5 K/ps under 0.3 GPa, and the learned PET-MAD-S 1.6 annealed those. r²SCAN, in an earlier build of our DFT code, then aged each by keeping whichever of over 100 local disturbances lowered it, and r²SCAN+rVV10 relaxed it to zero stress. This record uses 2 of them.", "check_against_measurements": "We found no measured energy of solution or charge level to check these against. The charges missed their comparison: cells with Cu, Ag or Au are stablest at −1 at mid-gap, while tracers of all three drift as about +1 in the real glass. In HSE06, +1 lies under 0.1 eV higher (4% of the gap or less). The guest's Bader charge is nearly the same at both, so the glass holds the two further electrons. Ten ions' bonds in silica, two silicate glasses and As₂Se₃ were a mean of 3.7% from those in X-ray absorption, and mostly too long, which missed our mark of 3%. The measured ions have compensating charges nearby, which these lack, and six are in a glass of another composition.", "known_errors": "Cells scatter by a median 0.14 eV, and in 10 trials another seed's first search moved the stablest energy by a mean of 0.15 eV (each about 6% of a typical one), and at worst by 0.65 eV. In cells four times as large, 9 energies at charge +1 moved by a mean of 0.02 eV (about 1%), 16 at +2 by 0.10 eV (2%), and 10 at higher charges by 0.25 eV (5%), and at worst by 0.53 eV. About a tenth of charged sites have a potential that is centred away from the guest, and can be further off. VASP's r²SCAN, at the same structures, differed from 21 energies of solution by a mean of 0.04 eV (1.5%). A search twice as hard found a site over 0.1 eV lower for 16 of 81 charges, and ended that much higher for 3. Real films have rarer and deeper sites, and other defects, than a few small cells do, and their density may differ.", "film_alone": {"atoms_in_a_cell": {"As": 42, "Se": 63}, "density_g_per_cm3": 4.47, "r²SCAN_permittivity_at_Γ_as_a_median_of_three_cells": {"static": 10.57, "optical": 7.47}, "gap_at_Γ_eV": {"r²SCAN": 1.52, "r²SCAN+rVV10": 1.5, "PBEsol": 1.23, "HSE06": 2.0, "DD-PBE0": 2.0}, "flaws_summed_over_these_cells": {"As with 4 bonds": 1, "Se with 3 bonds": 2, "Se with 1 bonds": 1}}, "definitions": "An energy of solution is that of moving one atom from its own crystal (hcp Os, relaxed in each semilocal method on a dense mesh), or from the vacuum, to the lowest site found in a cell. Any electrons go to or from the middle of that method's gap. A real contact sets another Fermi level, and each eV higher adds the charge × 1 eV, so a negative energy needn't mean that the metal dissolves. A charge is the whole cell's, and needn't be the guest's oxidation state. Its images are corrected by Kumagai and Oba's scheme. Charges from −1 to +4 were tried. A learned potential relaxed over 100 starts in a cell, in its voids and its bonds, and at each charge r²SCAN relaxed the lowest few and some others. The guest replaces no atom, so a slow reaction with the film could end lower. A charge has values only if r²SCAN leaves no loose electron, hole or spin in the film in at least half of the cells, though the film's own bonds may take up or give a pair of electrons. A level under 0 or over the gap lies in a band. Two of the film's atoms count as bonded up to 0.33 Å over their covalent radii's sum, unless both are Si, Ge, B or P and they share two or more N, O or C neighbours. A bond is listed as broken or made only if their distance also changes by over 0.5 Å, and a metal's contacts with metals, Si or Ge aren't listed.", "stablest_charge_at_mid-gap": {"r²SCAN": "0", "r²SCAN+rVV10": "0", "PBEsol": "0", "HSE06": "0", "DD-PBE0": "0"}, "its_mean_energy_of_solution_eV": {"from_its_crystal": {"r²SCAN": 0.68, "r²SCAN+rVV10": 0.72, "PBEsol": 0.48}, "from_the_free_atom": {"r²SCAN": -7.4, "r²SCAN+rVV10": -7.84, "PBEsol": -8.98, "HSE06": -6.87, "DD-PBE0": -7.21}}, "references'_moments_μB": {"the_free_atom": 4.0}, "mean_charge_levels_over_the_valence_edge_eV": {"r²SCAN": {"+4/+3": -0.37, "+3/+2": 0.02, "+2/+1": 0.34, "+1/0": 0.36, "0/−1": 0.85}, "r²SCAN+rVV10": {"+4/+3": -0.38, "+3/+2": 0.03, "+2/+1": 0.33, "+1/0": 0.35, "0/−1": 0.82}, "PBEsol": {"+4/+3": -0.34, "+3/+2": 0.08, "+2/0": 0.28, "0/−1": 0.82}, "HSE06": {"+4/+3": -0.24, "+3/+2": 0.38, "+2/+1": 0.59, "+1/0": 0.64, "0/−1": 1.25}, "DD-PBE0": {"+4/+3": -0.14, "+3/+2": 0.33, "+2/0": 0.64, "0/−1": 1.2}}, "methods_agree_on": {"the_stablest_charge": true, "the_sign_from_its_crystal": true, "the_sign_from_the_free_atom": true}, "by_charge": {"−1": {"mean_from_its_crystal_eV": {"r²SCAN": 0.77, "r²SCAN+rVV10": 0.79, "PBEsol": 0.69}, "mean_from_the_free_atom_eV": {"r²SCAN": -7.32, "r²SCAN+rVV10": -7.77, "PBEsol": -8.78, "HSE06": -6.62, "DD-PBE0": -7.01}, "r²SCAN_lowest_sites": {"cell 1": {"from_its_crystal_eV": 1.01, "charge_correction_in_that_eV": 0.08, "film's_bonds_changed": {"broken": {"As–Se": 3, "Se–Se": 1}, "made": {"As–Se": 1}}, "neighbours_Å": "Se 2.43, As 2.48, As 2.52, Se 2.53, Se 2.55, Se 2.56, Se 2.69", "guest's_Bader_charge_e": 0.34, "cell's_moment_μB": 1.0, "guest's_Hirshfeld_moment_μB": 0.36, "lowest_empty_level": {"over_the_film's_valence_edge_eV": 0.82, "share_on_the_guest": 0.26}, "atoms_within_3.6_Å_of_the_guest_xyz": "Se -1.19 0.87 -1.93; As -1.35 -2.06 0.32; As 1.89 0.56 -1.58; Se 1.62 -0.10 1.94; Se 0.99 -2.33 -0.25; Se -1.43 1.23 1.73; Se 1.07 2.43 -0.40"}, "cell 2": {"from_its_crystal_eV": 0.52, "charge_correction_in_that_eV": 0.15, "film's_bonds_changed": {"broken": {"As–Se": 3, "Se–Se": 1}, "made": {"As–As": 1, "As–Se": 1}}, "neighbours_Å": "As 2.37, Se 2.45, Se 2.49, Se 2.51, Se 2.57, Se 2.57", "guest's_Bader_charge_e": 0.45, "cell's_moment_μB": 1.0, "guest's_Hirshfeld_moment_μB": 0.53, "highest_filled_level": {"over_the_film's_valence_edge_eV": 0.63, "share_on_the_guest": 0.14}, "lowest_empty_level": {"over_the_film's_valence_edge_eV": 1.22, "share_on_the_guest": 0.4}, "atoms_within_3.6_Å_of_the_guest_xyz": "As 2.32 -0.26 -0.40; Se -0.12 -0.39 -2.42; Se -0.34 -2.42 0.50; Se 0.11 2.49 -0.22; Se 0.44 0.51 2.48; Se -2.47 0.21 0.69"}}}, "0": {"mean_from_its_crystal_eV": {"r²SCAN": 0.68, "r²SCAN+rVV10": 0.72, "PBEsol": 0.48}, "mean_from_the_free_atom_eV": {"r²SCAN": -7.4, "r²SCAN+rVV10": -7.84, "PBEsol": -8.98, "HSE06": -6.87, "DD-PBE0": -7.21}, "r²SCAN_lowest_sites": {"cell 1": {"from_its_crystal_eV": 0.91, "film's_bonds_changed": {"broken": {"As–Se": 1}}, "neighbours_Å": "Se 2.41, As 2.41, As 2.44, Se 2.47, Se 2.49, Se 2.56", "guest's_Bader_charge_e": 0.24, "cell's_moment_μB": 0, "highest_filled_level": {"over_the_film's_valence_edge_eV": 0.21, "share_on_the_guest": 0.18}, "atoms_within_3.6_Å_of_the_guest_xyz": "Se 2.04 -0.08 -1.29; As -1.00 1.12 -1.89; As 0.36 2.20 0.99; Se 0.87 -1.25 1.95; Se -1.29 -2.09 -0.41; Se -1.68 1.05 1.62"}, "cell 2": {"from_its_crystal_eV": 0.46, "film's_bonds_changed": {"broken": {"As–Se": 3}}, "neighbours_Å": "As 2.22, Se 2.43, Se 2.43, Se 2.45, Se 2.50", "guest's_Bader_charge_e": 0.25, "cell's_moment_μB": 0, "highest_filled_level": {"over_the_film's_valence_edge_eV": 0.21, "share_on_the_guest": 0.15}, "lowest_empty_level": {"over_the_film's_valence_edge_eV": 1.35, "share_on_the_guest": 0.17}, "atoms_within_3.6_Å_of_the_guest_xyz": "As 1.90 -1.06 0.40; Se -1.14 -0.63 2.05; Se -1.06 -1.66 -1.43; Se 0.25 1.47 -1.94; Se 0.80 1.99 1.30; As 1.75 2.91 -0.68"}}}, "+1": {"mean_from_its_crystal_eV": {"r²SCAN": 1.09, "r²SCAN+rVV10": 1.13, "PBEsol": 0.98}, "mean_from_the_free_atom_eV": {"r²SCAN": -7.0, "r²SCAN+rVV10": -7.43, "PBEsol": -8.49, "HSE06": -6.51, "DD-PBE0": -6.83}, "r²SCAN_lowest_sites": {"cell 1": {"from_its_crystal_eV": 1.43, "charge_correction_in_that_eV": 0.13, "film's_bonds_changed": {"broken": {"As–As": 1, "As–Se": 3}, "made": {"As–Se": 1}}, "neighbours_Å": "Se 2.40, As 2.44, As 2.46, As 2.59, Se 2.63, Se 2.63, Se 2.67", "guest's_Bader_charge_e": 0.25, "cell's_moment_μB": 1.0, "guest's_Hirshfeld_moment_μB": 0.51, "highest_filled_level": {"over_the_film's_valence_edge_eV": -0.16, "share_on_the_guest": 0.22}, "lowest_empty_level": {"over_the_film's_valence_edge_eV": 0.57, "share_on_the_guest": 0.37}, "atoms_within_3.6_Å_of_the_guest_xyz": "Se 1.13 0.01 2.12; As 0.65 2.25 -0.66; As 1.52 -1.17 -1.55; As -2.33 -1.07 -0.35; Se -2.33 0.92 0.81; Se -0.83 -2.24 1.12; Se -0.11 0.20 -2.66"}, "cell 2": {"from_its_crystal_eV": 0.74, "charge_correction_in_that_eV": 0.11, "film's_bonds_changed": {"broken": {"As–Se": 1, "Se–Se": 1}, "made": {"As–Se": 1}}, "neighbours_Å": "Se 2.40, As 2.40, Se 2.47, Se 2.56, Se 2.57, Se 2.58", "guest's_Bader_charge_e": 0.44, "cell's_moment_μB": 1.0, "guest's_Hirshfeld_moment_μB": 0.46, "lowest_empty_level": {"over_the_film's_valence_edge_eV": 0.5, "share_on_the_guest": 0.34}, "atoms_within_3.6_Å_of_the_guest_xyz": "Se -0.06 2.34 -0.52; As 2.34 -0.17 -0.52; Se -0.17 -1.23 -2.13; Se -2.50 0.14 0.56; Se -0.16 -2.38 0.95; Se 0.30 0.64 2.48"}}}, "+2": {"mean_from_its_crystal_eV": {"r²SCAN": 1.51, "r²SCAN+rVV10": 1.55, "PBEsol": 1.15}, "mean_from_the_free_atom_eV": {"r²SCAN": -6.58, "r²SCAN+rVV10": -7.01, "PBEsol": -8.31, "HSE06": -6.1, "DD-PBE0": -6.49}, "r²SCAN_lowest_sites": {"cell 1": {"from_its_crystal_eV": 1.71, "charge_correction_in_that_eV": 0.44, "film's_bonds_changed": {"broken": {"As–As": 1, "As–Se": 2}, "made": {"As–Se": 1}}, "neighbours_Å": "Se 2.29, As 2.40, As 2.47, Se 2.48, Se 2.61, Se 2.75", "guest's_Bader_charge_e": 0.3, "cell's_moment_μB": 0, "lowest_empty_level": {"over_the_film's_valence_edge_eV": 0.46, "share_on_the_guest": 0.31}, "atoms_within_3.6_Å_of_the_guest_xyz": "Se 1.37 -0.17 1.82; As 0.51 2.26 -0.64; As 1.40 -1.09 -1.71; Se -2.39 0.56 0.31; Se -0.99 -2.31 0.72; Se -0.25 0.28 -2.73; As -3.07 -1.67 -0.32"}, "cell 2": {"from_its_crystal_eV": 1.31, "charge_correction_in_that_eV": 0.27, "film's_bonds_changed": {"broken": {"As–Se": 2, "As–As": 1, "Se–Se": 1}, "made": {"As–Se": 4}}, "neighbours_Å": "As 2.35, Se 2.49, Se 2.49, Se 2.52, Se 2.52, Se 2.52", "guest's_Bader_charge_e": 0.37, "cell's_moment_μB": 0, "highest_filled_level": {"over_the_film's_valence_edge_eV": -0.05, "share_on_the_guest": 0.38}, "atoms_within_3.6_Å_of_the_guest_xyz": "As 2.25 -0.10 -0.65; Se -0.32 2.37 -0.68; Se -0.12 -2.28 0.99; Se 0.41 0.73 2.37; Se -0.44 -1.33 -2.09; Se -2.41 0.32 0.68"}}}, "+3": {"mean_from_its_crystal_eV": {"r²SCAN": 2.25, "r²SCAN+rVV10": 2.27, "PBEsol": 1.69}, "mean_from_the_free_atom_eV": {"r²SCAN": -5.83, "r²SCAN+rVV10": -6.29, "PBEsol": -7.77, "HSE06": -5.48, "DD-PBE0": -5.82}, "r²SCAN_lowest_sites": {"cell 1": {"from_its_crystal_eV": 2.61, "charge_correction_in_that_eV": 0.88, "film's_bonds_changed": {"broken": {"As–As": 1, "As–Se": 3, "Se–Se": 1}, "made": {"As–Se": 3, "Se–Se": 1}}, "neighbours_Å": "As 2.39, Se 2.42, Se 2.49, Se 2.51, Se 2.58, Se 2.65", "guest's_Bader_charge_e": 0.4, "cell's_moment_μB": 1.0, "guest's_Hirshfeld_moment_μB": 0.59, "highest_filled_level": {"over_the_film's_valence_edge_eV": -0.43, "share_on_the_guest": 0.31}, "lowest_empty_level": {"over_the_film's_valence_edge_eV": 0.39, "share_on_the_guest": 0.4}, "atoms_within_3.6_Å_of_the_guest_xyz": "As 1.33 -1.94 0.46; Se -1.37 0.36 1.96; Se -1.63 -1.17 -1.46; Se 1.61 1.63 1.02; Se -0.65 2.06 -1.42; Se 2.14 -0.61 -1.44; As -1.79 -1.97 2.20"}, "cell 2": {"from_its_crystal_eV": 1.9, "charge_correction_in_that_eV": 0.74, "film's_bonds_changed": {"broken": {"As–Se": 2, "As–As": 1, "Se–Se": 1}, "made": {"As–Se": 4}}, "neighbours_Å": "As 2.40, Se 2.41, Se 2.47, Se 2.55, Se 2.56, Se 2.58", "guest's_Bader_charge_e": 0.46, "cell's_moment_μB": 1.0, "guest's_Hirshfeld_moment_μB": 0.49, "highest_filled_level": {"over_the_film's_valence_edge_eV": -0.55, "share_on_the_guest": 0.22}, "lowest_empty_level": {"over_the_film's_valence_edge_eV": 0.14, "share_on_the_guest": 0.36}, "atoms_within_3.6_Å_of_the_guest_xyz": "As 2.32 -0.18 -0.60; Se -0.08 2.35 -0.52; Se -0.34 -1.29 -2.08; Se -2.44 0.23 0.71; Se -0.09 -2.37 0.96; Se 0.38 0.65 2.47"}}}, "+4": {"mean_from_its_crystal_eV": {"r²SCAN": 3.39, "r²SCAN+rVV10": 3.4, "PBEsol": 2.65}, "mean_from_the_free_atom_eV": {"r²SCAN": -4.7, "r²SCAN+rVV10": -5.16, "PBEsol": -6.81, "HSE06": -4.24, "DD-PBE0": -4.68}, "r²SCAN_lowest_sites": {"cell 1": {"from_its_crystal_eV": 3.65, "charge_correction_in_that_eV": 1.57, "film's_bonds_changed": {"broken": {"As–As": 1, "As–Se": 3, "Se–Se": 1}, "made": {"As–Se": 3, "Se–Se": 1}}, "neighbours_Å": "Se 2.31, As 2.44, Se 2.48, Se 2.53, Se 2.56, Se 2.62", "guest's_Bader_charge_e": 0.43, "cell's_moment_μB": 0, "lowest_empty_level": {"over_the_film's_valence_edge_eV": -0.24, "share_on_the_guest": 0.36}, "atoms_within_3.6_Å_of_the_guest_xyz": "Se -1.10 0.03 2.04; As 1.39 -1.98 0.31; Se -1.63 -1.21 -1.43; Se -0.55 1.99 -1.46; Se 1.65 1.64 1.07; Se 2.11 -0.52 -1.47; As -0.80 3.39 0.61"}, "cell 2": {"from_its_crystal_eV": 3.13, "charge_correction_in_that_eV": 1.42, "film's_bonds_changed": {"broken": {"As–Se": 2, "As–As": 1, "Se–Se": 1}, "made": {"As–Se": 4}}, "neighbours_Å": "Se 2.35, Se 2.41, As 2.44, Se 2.55, Se 2.58, Se 2.63", "guest's_Bader_charge_e": 0.49, "cell's_moment_μB": 0, "lowest_empty_level": {"over_the_film's_valence_edge_eV": -0.57, "share_on_the_guest": 0.3}, "atoms_within_3.6_Å_of_the_guest_xyz": "Se -0.01 2.30 -0.49; Se -0.32 -1.30 -2.00; As 2.37 -0.22 -0.55; Se -2.43 0.21 0.74; Se -0.03 -2.37 1.03; Se 0.38 0.66 2.52"}}}}, "doubts": ["Some of these results are doubtful; see the notes after them."], "notes_on_the_results": {"doubts": ["At charge −1 in cell 1, the guest binds to or undoes a flaw of the cell's own (As with 4 bonds), which may hold some of the charge, and may be rarer in a real film.", "At charge 0 in cell 1, the guest binds to or undoes a flaw of the cell's own (As with 4 bonds), which may hold some of the charge, and may be rarer in a real film.", "At charge 0 in cell 2, the guest binds to or undoes a flaw of the cell's own (Se with 1 bonds, Se with 3 bonds), which may hold some of the charge, and may be rarer in a real film.", "At charge +1 in cell 1, the guest binds to or undoes a flaw of the cell's own (As with 4 bonds, Se with 3 bonds), which may hold some of the charge, and may be rarer in a real film.", "At charge +2 in cell 1, the guest binds to or undoes a flaw of the cell's own (As with 4 bonds), which may hold some of the charge, and may be rarer in a real film.", "At charge +2 in cell 2, the guest binds to or undoes a flaw of the cell's own (Se with 1 bonds), which may hold some of the charge, and may be rarer in a real film.", "At charge +3 in cell 1, the guest binds to or undoes a flaw of the cell's own (As with 4 bonds), which may hold some of the charge, and may be rarer in a real film.", "At charge +3 in cell 2, the guest binds to or undoes a flaw of the cell's own (Se with 1 bonds), which may hold some of the charge, and may be rarer in a real film.", "At charge +4 in cell 1, the guest binds to or undoes a flaw of the cell's own (As with 4 bonds, Se with 3 bonds), which may hold some of the charge, and may be rarer in a real film.", "At charge +4 in cell 2, the guest binds to or undoes a flaw of the cell's own (Se with 1 bonds), which may hold some of the charge, and may be rarer in a real film."]}, "run_times": ["the guest's starting places, by geometry alone, 2 runs: 13 to 18 s each on 4 vCPUs (AMD EPYC 9755).", "relaxations with a learned potential, and not DFT, 24 runs (106 atoms): 2 to 12 s each on one shared H100.", "relaxations at each charge, in r²SCAN at the searches' cutoff, in our DFT code, 2 runs (106 atoms): 478 to 506 s each on one H100.", "single points in r²SCAN, then r²SCAN+rVV10, then PBEsol, with the search for lower states, in our DFT code, 14 runs (105 to 106 atoms): 141 to 1,501 s each on 8 vCPUs (AMD EPYC, AMD EPYC 9755).", "single points in HSE06, then DD-PBE0, with the search for lower states, in our DFT code, 2 runs (105 atoms): 23 to 62 s each on one H200.", "single points in HSE06, then DD-PBE0, with the search for lower states, in our DFT code, 12 runs (106 atoms): 49 to 151 s each on one H100.", "relaxations of the film with the guest taken out, in r²SCAN at the searches' cutoff, in our DFT code, 2 runs (105 atoms): 1,471 to 2,340 s each on 4 vCPUs (AMD EPYC 9755).", "single points in r²SCAN, with the search for lower states, in our DFT code, 2 runs (105 atoms): 791 to 794 s each on 8 vCPUs (AMD EPYC 9755).", "the free atom in r²SCAN, in our DFT code (1 atoms): 30 s on 8 vCPUs (AMD EPYC).", "the free atom in r²SCAN+rVV10, in our DFT code (1 atoms): 38 s on 8 vCPUs (AMD EPYC).", "the free atom in PBEsol, in our DFT code (1 atoms): 22 s on 8 vCPUs (AMD EPYC).", "the free atom in HSE06, in our DFT code (1 atoms): 49 s on 8 vCPUs (AMD EPYC).", "the free atom in DD-PBE0, in our DFT code (1 atoms): 66 s on 8 vCPUs (AMD EPYC 9755).", "the guest's own crystal, relaxed in r²SCAN, in our DFT code (2 atoms): 19 s on 8 vCPUs (AMD EPYC).", "the guest's own crystal, relaxed in r²SCAN+rVV10, in our DFT code (2 atoms): 22 s on 8 vCPUs (AMD EPYC).", "the guest's own crystal, relaxed in PBEsol, in our DFT code (2 atoms): 13 s on 8 vCPUs (AMD EPYC)."]}